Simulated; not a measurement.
{"formula": "CuSc2B4O10", "space_group": "P2_1/c", "property": "Bader charges", "method": {"name": "r²SCAN+U (U = 3 eV on Cu), with Bader's analysis of the density", "program": "our DFT code", "known_error": "In our tests on over 100 crystals, our DFT code's and VASP's mean charges of an element differed by 0.01 e in the median, and by about 0.3 e at most, in perchlorates, where our DFT code's match a calculation with all the electrons."}, "notes": ["Sites are numbered by element in the order of the structure's list, and are given only where an element's atoms differ by 0.05 e or more.", "A Bader charge is not an oxidation state: in a salt it's usually smaller, and in an alloy it also counts how the atoms share the space.", "Our own script averages the atoms' charges, and gives any maximum of the density on a bond between two like atoms of a non-metal or metalloid to those atoms.", "The remaining notes are on the crystal's structure and ground state.", "In our tests on ten oxides and oxychlorides of divalent Cu, the gap in r²SCAN with a U missed measured ones by 0.4 eV on average, and was from 1.0 too narrow to 0.4 too wide.", "r²SCAN+U can choose the wrong magnetic order, or give one to a crystal that really has none."], "caution": "The crystal's structure or ground state is in some doubt; see the notes after the results.", "values": {"mean_charges_e": {"Cu": 1.24, "Sc": 2.16, "B": 2.43, "O": -1.53}, "charges_of_unlike_sites_e": {"O1": -1.47, "O2": -1.46, "O3": -1.53, "O4": -1.6, "O5": -1.59}, "mean_basin_volumes_Å3": {"Cu": 8.8, "Sc": 8.6, "B": 1.2, "O": 11.2}}, "structure": {"cell": {"a": 4.451, "b": 7.018, "c": 9.128, "beta": 90.72}, "sites": [["Cu", "2a", 0, 0, 0], ["Sc", "4e", 0.0052, 0.0935, 0.6604], ["B", "4e", 0.4644, 0.2266, 0.4245], ["B", "4e", 0.4694, 0.5959, 0.3308], ["O", "4e", 0.2087, 0.0897, 0.1719], ["O", "4e", 0.2222, 0.1048, 0.4644], ["O", "4e", 0.3205, 0.0939, 0.8604], ["O", "4e", 0.3337, 0.6546, 0.1899], ["O", "4e", 0.3524, 0.7269, 0.4436]], "relaxed_in": "r²SCAN+U (U = 3 eV on Cu)", "starting_structure": "a calculated one from the Open Quantum Materials Database"}, "ground_state": {"method": "r²SCAN+U", "program": "our DFT code", "energy_above_hull_meV_per_atom": 10, "magnetic_order": "antiferromagnetic", "kind_of_order_is_decided_in_this_method": false}, "notes_on_the_results": {"notes": ["The remaining notes are on the crystal's structure and ground state.", "The magnetic order is undecided, since the lowest states are too close to rank with confidence.", "The gap depends on the order: in r²SCAN+U and on the same k-points, another state, with a net moment of 1.0 μB per formula unit, has a gap that is 0.07 eV narrower."]}, "run_times": {"this_property": ["Our DFT code, r²SCAN+U single point with Bader charges (34 atoms, 144 k-points, spin-polarised): 96 s on 16 vCPUs (AMD EPYC)."]}}